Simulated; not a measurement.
{"formula": "Cu2MnSnTe3S", "space_group": "Cm", "property": "orbital make-up of the electronic states", "method": {"name": "r²SCAN+rVV10, with Löwdin's projections of the states", "program": "our DFT code", "known_error": "In our tests on 61 crystals, our DFT code and VASP agreed within 0.05 eV on a centre and 1 point on a share nine times in ten, but another choice of orbitals often changes a share by 10 to 60% of itself, and typically moves a centre by 0.1 eV, or by 0.3 for an early metal's d and 0.7 for a metal's p."}, "notes": ["Our DFT code projects the states on free atoms' orbitals, made orthogonal by Löwdin's method, and our own script averages over energy, so counts and shares are approximate.", "A shell's centre is the mean energy of the middle 80% of its filled states, over all its element's atoms, and its marks are the means around their 10% and 90% points. Its count includes its share of the bonds, so a formally empty shell has one too.", "Energies are from the valence-band top, and states are counted down to −12 eV, or −17 for Sn 5s, Sn 5p, Te 5s, Te 5p and S 3p. A shell may have gaps between its marks, so its centre is a mean and needn't be a level. Weight in a distant band can pull a mark far out, and the centre too.", "The shares of the highest filled and the lowest empty state are means over any states that are degenerate with them. Those within 0.3 eV can differ, since a flatter band nearby can outweigh that state.", "The rest of the states lies in shells that aren't named, such as most elements' outer s, or in no orbital, as between the atoms. Most metals' empty p shells aren't projected on, so their neighbours' counts and shares take in part of that weight.", "These states are calculated without spin–orbit coupling, which would split Sn 5p and Te 5p.", "The remaining notes are on the crystal's structure and ground state.", "Without a U, the gap in r²SCAN+rVV10 of a compound with moments on an open d shell can be several times too narrow.", "r²SCAN+rVV10 can choose the wrong magnetic order, or give one to a crystal that really has none."], "values": {"filled_shells": {"Cu 3d": {"electrons_per_atom": 9.8, "centre_eV": -2.22, "lower_mark_eV": -3.6, "upper_mark_eV": -1.1}, "Mn 3d": {"electrons_per_atom": 5.4, "centre_eV": -3.48, "lower_mark_eV": -4.7, "upper_mark_eV": -1.8}, "Sn 5s": {"electrons_per_atom": 1.4, "centre_eV": -8.33, "lower_mark_eV": -12.8, "upper_mark_eV": -4.2}, "Sn 5p": {"electrons_per_atom": 2.2, "centre_eV": null, "lower_mark_eV": null, "upper_mark_eV": -1.6}, "Te 5s": {"electrons_per_atom": 1.8, "centre_eV": -11.67, "lower_mark_eV": -12.3, "upper_mark_eV": -7.8}, "Te 5p": {"electrons_per_atom": 4.6, "centre_eV": -3.15, "lower_mark_eV": -5.4, "upper_mark_eV": -0.8}, "S 3p": {"electrons_per_atom": 4.8, "centre_eV": -4.33, "lower_mark_eV": -6.0, "upper_mark_eV": -1.3}}, "shares_within_0.3_eV_of_the_valence_band_top_percent": {"Te 5p": 48, "Cu 3d": 30, "S 3p": 8, "Mn 3d": 8, "Sn 5p": 2, "Te 5s": 1, "the rest": 4}, "shares_within_0.3_eV_of_the_conduction_band_bottom_percent": {"Te 5p": 37, "Sn 5s": 20, "Mn 3d": 15, "S 3p": 8, "Cu 3d": 6, "Te 5s": 2, "Sn 5p": 1, "the rest": 9}, "shares_of_the_highest_filled_state_percent": {"Te 5p": 46, "Cu 3d": 26, "S 3p": 11, "Mn 3d": 8, "Sn 5s": 2, "Sn 5p": 2, "Te 5s": 2, "the rest": 4}, "shares_of_the_lowest_empty_state_percent": {"Te 5p": 33, "Sn 5s": 20, "Mn 3d": 12, "Te 5s": 8, "S 3p": 5, "Cu 3d": 4, "Sn 5p": 1, "the rest": 17}}, "structure": {"cell": {"a": 8.443, "b": 8.444, "c": 7.249, "beta": 125.16}, "sites": [["Cu", "4b", 0, 0.2249, 0], ["Mn", "2a", 0.4517, 0, 0.4487], ["Sn", "2a", 0.0016, 0, 0.4728], ["Te", "2a", 0.5978, 0, 0.1971], ["Te", "4b", 0.1274, 0.261, 0.7554], ["S", "2a", 0.1046, 0, 0.2105]], "relaxed_in": "r²SCAN+rVV10", "starting_structure": "a calculated one from the Open Quantum Materials Database"}, "ground_state": {"method": "r²SCAN+rVV10", "program": "our DFT code", "energy_above_hull_meV_per_atom": 84, "magnetic_order": "antiferromagnetic"}, "notes_on_the_results": {"notes": ["Part of Sn 5p lies far down, among the s bands, which pull its lower mark down to −12.1 eV, and can pull its centre too, which comes out at −5.02 eV, so neither is given as a value."]}, "run_times": {"this_property": ["Our DFT code, r²SCAN+rVV10 single point with density of states (16 atoms, 90 k-points, 594-point k-mesh for the density of states, spin-polarised): 6.3 min on 16 vCPUs (AMD EPYC)."]}}